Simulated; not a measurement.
{"formula": "Ba3MgRu2O9", "space_group": "P-3m1", "property": "electric field gradients and quadrupole couplings", "method": {"name": "r²SCAN", "program": "dft", "known_error": "In our tests on 74 crystals, none a known magnet or with a U, 83 quadrupole couplings lay typically 10% from the measured ones, but small ones can be far off, and in four salts with nearly degenerate d orbitals Fe's Mössbauer splittings were mostly 1.6 to 3 times too large."}, "notes": ["The gradients are for atoms at rest. Vzz is the tensor's principal value of largest size. A coupling is the size of eQVzz/h, for the isotope's tabulated quadrupole moment Q (Stone, IAEA, INDC(NDS)-0833, 2021). A site's number counts its element's sites in the structure's order.", "The gradients are those of the magnetic state, whose order, uneven filling of the orbitals or slight distortion can give a site a gradient or an asymmetry that the structure's symmetry forbids. Where it makes a site's atoms differ, the largest is given. An NQR line leaves out the hyperfine field of that order, which would split it.", "The remaining notes are on the crystal's structure and ground state.", "r²SCAN can choose the wrong magnetic order, or give one to a crystal that really has none."], "caution": "The crystal's structure or ground state is in some doubt; see the notes after the results.", "values": {"sites": {"Ba1": {"Vzz_1e21_V_per_m2": -0.27, "asymmetry": 0.0, "isotope": "137Ba", "quadrupole_coupling_size_MHz": 1.56, "highest_NQR_line_MHz": 0.781}, "Ba2": {"Vzz_1e21_V_per_m2": 0.36, "asymmetry": 0.0, "isotope": "137Ba", "quadrupole_coupling_size_MHz": 2.06, "highest_NQR_line_MHz": 1.03}, "Mg": {"Vzz_1e21_V_per_m2": -0.015, "asymmetry": 0.0, "Vzz_axis": "along c", "isotope": "25Mg", "quadrupole_coupling_size_MHz": 0.071, "highest_NQR_line_MHz": 0.021}, "Ru": {"Vzz_1e21_V_per_m2": -0.62, "asymmetry": 0.0, "isotope": "101Ru", "quadrupole_coupling_size_MHz": 6.9, "highest_NQR_line_MHz": 2.07}, "O1": {"Vzz_1e21_V_per_m2": 9.52, "asymmetry": 0.01, "isotope": "17O", "quadrupole_coupling_size_MHz": 5.89, "highest_NQR_line_MHz": 1.77}, "O2": {"Vzz_1e21_V_per_m2": 8.44, "asymmetry": 0.01, "isotope": "17O", "quadrupole_coupling_size_MHz": 5.22, "highest_NQR_line_MHz": 1.57}}}, "structure": {"cell": {"a": 5.695, "c": 6.976}, "sites": [["Ba", "1a", 0, 0, 0], ["Ba", "2d", "1/3", "2/3", 0.334], ["Mg", "1b", 0, 0, 0.5], ["Ru", "2d", "1/3", "2/3", 0.8295], ["O", "3e", 0.5, 0, 0], ["O", "6i", 0.1735, 0.8265, 0.6754]], "relaxed_in": "r²SCAN", "starting_structure": "a calculated one from the Alexandria database"}, "ground_state": {"method": "r²SCAN", "program": "dft", "energy_above_hull_meV_per_atom": 12, "magnetic_order": "antiferromagnetic"}, "notes_on_the_results": {"notes": ["The remaining notes are on the crystal's structure and ground state.", "The crystal lies 12 meV per atom above another structure of this formula, one from the Materials Project in space group P6_3/mmc.", "Without a U, the gap in r²SCAN of a compound with moments on an open d shell can be several times too narrow.", "The ground state leaves out spin–orbit coupling, which is strong on Ru, and can change or remove the moments, and with them the order and any gap."]}, "run_times": {"this_property": ["r²SCAN single point with electric field gradients (15 atoms, 243 k-points, spin-polarised): 19 s on 16 vCPUs (AMD EPYC)."]}}